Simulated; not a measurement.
{"formula": "RbClF4", "space_group": "I4/mcm", "property": "band gap", "method": {"name": "HSE06, without phonons or spin–orbit coupling, but for the values that name the coupling", "program": "dft"}, "notes": ["HSE06's band edges were sought on its k-mesh, at points where the ground state's bands lie at or near their edges, and where its own levels pointed to a narrower gap. So a place that symmetry doesn't fix is usually taken from those bands, and is only rough.", "Coordinates of k are in the reciprocal axes of the conventional cell."], "structure": {"cell": {"a": 6.342, "c": 11.159}, "sites": [["Rb", "4a", 0, 0, 0.25], ["Cl", "4d", 0, 0.5, 0], ["F", "16l", 0.1434, 0.6434, 0.1148]], "relaxed_in": "r²SCAN", "starting_structure": "a calculated one, made by putting other elements into a structure from the Materials Project or the Crystallography Open Database and relaxing it with the learned potential PET-OMat"}, "values": {"band_gap_eV": 5.54, "gap_type": "indirect", "valence_top_at": "near k = (0.29, 0, 0)", "conduction_bottom_at": "zone-boundary point k = (0, 0, 1)", "least_direct_gap_eV": 5.62, "least_direct_gap_at": "zone-boundary point k = (0, 0, 1)", "band_gap_with_spin_orbit_eV": 5.53}, "ground_state": {"method": "r²SCAN", "program": "dft", "energy_above_hull_meV_per_atom": 7, "band_gap_eV": 4.05, "magnetic_order": "none"}, "notes_on_the_results": {"notes": ["The gap with spin–orbit coupling is HSE06's, less the 0.01 eV that the coupling takes from the gap in r²SCAN on this structure.", "The remaining notes are on the crystal's structure and ground state.", "The crystal lies 7 meV per atom above another structure of this formula, one from Alexandria in space group C2/c."], "on_the_method": {"known_error": "In our tests on ten ionic halides to which it gave 4 to 6 eV, HSE06 was 1.1 to 2.6 eV narrower than the measured band gap."}}, "run_times": {"this_property": ["HSE06 single point with band energies (12 atoms, 3×3×3 k-mesh, bands at 6 k-points): 28 s on 16 vCPUs (Intel Xeon).", "r²SCAN+SOC single point with band energies (12 atoms, 36 k-points, with a search for the band edges over many further k-points): 12 s on 16 vCPUs (Intel Xeon).", "Together these used 11 vCPU-minutes.", "Of these, the runs added for a study of the band edges with spin–orbit coupling (methods run: r²SCAN+SOC) used 3.2 vCPU-minutes.", "A calculation may also rest on runs that weren't added for it."]}}